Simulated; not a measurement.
{"formula": "SrTmCuSe3", "space_group": "Cmcm", "property": "effective masses", "method": {"name": "r²SCAN without spin–orbit coupling or phonons, as the bare bands' conductivity masses, averaged over each edge's carriers at 300 K", "program": "Our DFT code and BoltzTraP2 26.3.1", "known_error": "We have no test with 4f electrons in the core, and in our tests against HSE06 with spin–orbit coupling, r²SCAN's mean masses were 8% off for the electrons of 12 semiconductors and 13% off for the holes of nine, which were mostly too light."}, "notes": ["A carrier's mass is the harmonic mean over directions.", "The distance to the next band is the least at one k-point, among the states within 0.1 eV of the edge.", "Real 4f levels, which are left out, can lie within the gap, and then take the place of a band edge.", "Coordinates of k are in the reciprocal axes of the conventional cell.", "The remaining notes are on the crystal's structure and ground state.", "Tm is calculated as trivalent, with its 4f electrons held in the core, so their moment and levels are left out. Its PAW file is pslibrary's, regenerated with an added f projector that was set by agreement with VASP.", "Tm's empty 4f level may really lie below the conduction band, and narrow the gap.", "r²SCAN puts Cu's and Ag's filled d levels too high, so such a compound's gap is typically 0.6 to 1.1 eV too narrow, and can close."], "structure": {"cell": {"a": 4.055, "b": 13.528, "c": 10.473}, "sites": [["Sr", "4c", 0, 0.2486, 0.25], ["Tm", "4a", 0, 0, 0], ["Cu", "4c", 0, 0.5282, 0.25], ["Se", "4c", 0, 0.9228, 0.25], ["Se", "8f", 0, 0.363, 0.5644]], "relaxed_in": "r²SCAN", "starting_structure": "a calculated one from the Alexandria database"}, "values": {"electron_mass_mₑ": 0.58, "electron_masses_by_direction_mₑ": {"along a": 0.33, "along b": 0.89, "along c": 0.97}, "electron_density_of_states_mass_mₑ": 0.66, "effective_density_of_conduction_states_at_300_K_per_cm3": 1.3e+19, "conduction_bottom_at": "zone-boundary point k = (0, 1, 0)", "distance_to_the_next_conduction_band_eV": 0.4, "hole_mass_mₑ": 0.8, "hole_masses_by_direction_mₑ": {"along a": 0.46, "along c": 0.98, "along b": 1.8}, "hole_density_of_states_mass_mₑ": 0.97, "effective_density_of_valence_states_at_300_K_per_cm3": 2.4e+19, "valence_top_at": "Γ", "distance_to_the_next_valence_band_eV": 0.0}, "ground_state": {"method": "r²SCAN", "program": "our DFT code", "energy_above_hull_meV_per_atom": 0, "magnetic_order_without_4f_moments": "none"}, "run_times": {"this_property": ["Our DFT code, r²SCAN single point with band energies (12 atoms, 48 k-points, bands at 48 k-points): 36 s on 4 vCPUs (Intel Xeon).", "Our DFT code, r²SCAN single point with band energies, 5 runs (12 atoms, 48 k-points): from 17 s (bands at 255 k-points) to 35 s (bands at 320 k-points) on 16 vCPUs (Intel Xeon), summing to 2.1 min.", "BoltzTraP2, band interpolation and Boltzmann transport (12 atoms, 6 bands, 640 irreducible k-points): 17 s on 4 vCPUs (AMD EPYC).", "Together these used 38 vCPU-minutes."]}}